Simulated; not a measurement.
{"formula": "AlTaO4", "space_group": "I4_1md", "property": "Bader charges", "method": {"name": "r²SCAN, with Bader's analysis of the density", "program": "our DFT code", "known_error": "In our tests on over 100 crystals, our DFT code's and VASP's mean charges of an element differed by 0.01 e in the median, and by about 0.3 e at most, in perchlorates, where our DFT code's match a calculation with all the electrons."}, "notes": ["Sites are numbered by element in the order of the structure's list, and are given only where an element's atoms differ by 0.05 e or more.", "A Bader charge is not an oxidation state: in a salt it's usually smaller, and in an alloy it also counts how the atoms share the space.", "Our own script averages the atoms' charges, and gives any maximum of the density on a bond between two like atoms of a non-metal or metalloid to those atoms.", "The values leave out spin–orbit coupling.", "The remaining notes are on the crystal's structure and ground state.", "In a wide-gap oxide of Ti, V, Nb, Ta, Mo or W, the gap in r²SCAN is typically 0 to 15% below the measured edge of absorption, by our tests."], "structure": {"cell": {"a": 6.468, "c": 5.914}, "sites": [["Al", "4a", 0, 0, 0], ["Ta", "4a", 0, 0, 0.4895], ["O", "8b", 0, 0.1941, 0.7623], ["O", "8b", 0, 0.1997, 0.2486]], "relaxed_in": "r²SCAN", "starting_structure": "a calculated one from the Alexandria database"}, "values": {"mean_charges_e": {"Al": 2.6, "Ta": 3.06, "O": -1.42}, "charges_of_unlike_sites_e": {"O1": -1.39, "O2": -1.44}, "mean_basin_volumes_Å3": {"Al": 3.3, "Ta": 8.8, "O": 12.4}}, "ground_state": {"method": "r²SCAN", "program": "our DFT code", "energy_above_hull_meV_per_atom": 42, "magnetic_order": "none"}, "notes_on_the_results": {"notes": ["The remaining notes are on the crystal's structure and ground state.", "The crystal lies 42 meV per atom above another structure of this formula, a measured one (COD 9004254) in space group Pbcn."]}, "run_times": {"this_property": ["Our DFT code, r²SCAN single point with Bader charges (12 atoms, 7×7×7 k-mesh): 14 s on 4 vCPUs (AMD EPYC)."]}}